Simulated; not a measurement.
{"material": "amorphous Ge₃₉Sb₂₇Te₃₄", "family": "infrared chalcogenide glasses", "design": {"base": "Te", "second": "Ge", "second_percent": 39, "third": "Sb", "third_percent": 27, "fourth": null, "fourth_percent": 0}, "nominal_atomic_percent": {"Ge": 39.0, "Sb": 27.0, "Te": 34.0}, "method": "A learned potential (a NEP) cooled 6 melts of about 100 atoms (starting temperature 1200 K) at 0.7 to 2.1 K/ps, under 0.3 GPa, and another, PET-MAD, annealed them. r²SCAN+rVV10 then relaxed each glass's atoms and volume at 0 K. The melts were cooled under a load, which was chosen to bring six trial glasses near their measured densities. So fast a quench leaves more disorder than a real glass has, and the composition may really crystallise or unmix. The cells were relaxed in r²SCAN+rVV10 at one k-point, without spin, first by VASP and then more tightly by our DFT code, which moved a cell's atoms by up to 0.52 Å. The density, the neighbours, the spectrum and HSE06's levels are our DFT code's, of the cells as it left them. The moduli, the formation energy and any dielectric constant are VASP's, of the cells as VASP had left them. A cell counts as relaxed if no force is over 0.15 eV/Å. A learned potential proposes how the ions follow a strain or a field, and directions in which it slides are pinned. That can leave one cell's modulus a fifth too high. The moduli are Voigt's averages, an upper bound. Neighbours are counted within 0.4 Å of the sum of their covalent radii but not across four-membered rings, and their means are over the atoms. The mean bond length averages each kind of bond's median. The formation energy is from the elements' crystals and molecules, whose runs had their own cutoff and k-meshes, with no correction. The electrons' responses are plain r²SCAN's. The spectrum is our DFT code's, of independent electrons on a 2×2×2 mesh, with the empty bands raised by HSE06's shift. Tauc's line is fitted where α is 100,000 to 400,000 per cm. The index is at 1550 nm, from that spectrum alone. The index leaves out the defects' absorption, below the Tauc gap or under 0.25 eV in r²SCAN. A nearly gapless cell's index can be a fifth from the others'. The gap between a cell's HSE06 levels is left out where its gap at Γ in r²SCAN+rVV10 is under 0.25 eV, as such a cell may have a lower state with spin. In plain r²SCAN the mean gap of the cells whose HSE06 gaps are given is 0.33 eV at Γ, but 0.03 eV on the spectrum's mesh, so a gap at Γ can overstate a cell's band gap.", "check_against_measurements": {"summary": "Against measurements on chalcogenide films and glasses, this method's mean error, and its root-mean-square error in a change, were: density 3% low and 4% (32 cases, and 1 with no value); Young's modulus 14% low and 20% (32 cases); index 7% high and 11% (18 cases); dielectric constant κ 4% high and 24% (8 cases, and 2 with no value); Tauc gap 22% low and 29% (27 cases). Over amorphous materials of all sorts, they were 1% high and 2% for 50 bond lengths, and 1% high and 13% for 53 coordination numbers. Between like materials the Tauc gap did no better than predicting no change. There were too few cases to judge dielectric constant κ. No formation energy or thermal conductivity was compared. The check didn't have our DFT code's relaxation, spectra and levels, so the errors with those are untested.", "properties": {"density": {"bar": "met", "least_change_taken_as_resolved": "10%"}, "Young's modulus": {"bar": "missed, with an error in a change of 20%, against a bar of 13% and 44% for predicting no change", "least_change_taken_as_resolved": "22%"}, "refractive index": {"bar": "missed, with an error in a change of 11%, against a bar of 3.5% and 22% for predicting no change", "least_change_taken_as_resolved": "13%"}, "mean bond length": {"bar": "missed, with an error in a change of 2.7% among films, against a bar of 2% and 22% for predicting no change", "least_change_taken_as_resolved": "4%"}, "mean coordination number": {"bar": "missed, with an error in a change of 13% (15% among films), against a bar of 10% and 69% for predicting no change", "least_change_taken_as_resolved": "17%"}}, "failed": {"Tauc gap, between like materials": "an error in a change of 29%, against a bar of 9% and 24% for predicting no change"}}, "density_g_per_cm3": {"mean": 5.76, "standard_error": 0.025, "cells": 6}, "youngs_modulus_gpa": null, "refractive_index": {"mean": 5.323, "standard_error": 0.068, "cells": 6}, "tauc_gap_ev": {"mean": 0.221, "standard_error": 0.033, "cells": 6}, "mean_coordination": {"mean": 3.173, "standard_error": 0.019, "cells": 6}, "mean_bond_length_angstrom": {"mean": 2.709, "standard_error": 0.003, "cells": 6}, "formation_energy_ev_per_atom": {"mean": 0.095, "standard_error": 0.002, "cells": 6}, "reuss_lower_bound_on_youngs_modulus_gpa": null, "neighbours": {"Ge": {"Ge": {"number": 1.573, "median_distance_angstrom": 2.501}, "Sb": {"number": 0.859, "median_distance_angstrom": 2.701}, "Te": {"number": 1.389, "median_distance_angstrom": 2.681}}, "Sb": {"Ge": {"number": 1.241, "median_distance_angstrom": 2.701}, "Sb": {"number": 1.086, "median_distance_angstrom": 2.926}, "Te": {"number": 0.951, "median_distance_angstrom": 2.904}}, "Te": {"Ge": {"number": 1.593, "median_distance_angstrom": 2.681}, "Sb": {"number": 0.755, "median_distance_angstrom": 2.904}}}, "spectrum": {"note": "Near and below the gap it includes the defect states that so fast a quench leaves. There one cell's transition can dominate, and so coarse a mesh can exaggerate it.", "photon_energy_ev": [0.2, 0.7, 1.2, 1.7, 2.2, 2.7, 3.2], "epsilon_2": [0.0, 14.951, 17.054, 19.641, 20.732, 20.964, 18.865]}, "each_cells_hse06_gap_between_levels_at_gamma_ev": [0.385, 0.469, 0.539, null, 0.558, 0.412], "hse06_shift_of_the_spectrum_ev": 0.2, "each_cells_refractive_index": [5.435, 5.231, 5.193, 5.103, 5.482, 5.502], "notes_on_the_results": {"why_null": "Values of youngs_modulus_gpa and reuss_lower_bound_on_youngs_modulus_gpa that aren't known to be sound are left out.", "remarks": ["1 of the 6 melts showed Bragg peaks at first, and ended amorphous only when cooled again, faster.", "Cell 1 gave no response to a field. As VASP had left it, its gap in r²SCAN is under 0.25 eV, which is too narrow for a finite field.", "Cell 2 gave no response to a field. As VASP had left it, its gap in r²SCAN is under 0.25 eV, which is too narrow for a finite field.", "Cell 3 gave no response to a field. As VASP had left it, its gap in r²SCAN is under 0.25 eV, which is too narrow for a finite field.", "Cell 4 gave no response to a field. As VASP had left it, its gap in r²SCAN is under 0.25 eV, which is too narrow for a finite field.", "HSE06's highest filled and lowest empty levels at Γ may be a defect's.", "HSE06's shift is how much further apart it puts the six levels on each side of the gap, on average, than r²SCAN does.", "Tauc's line is fitted to the cells' mean r²SCAN spectrum of independent electrons, raised by HSE06's shift, where α is 100,000 to 400,000 cm⁻¹.", "The cells that have a spectrum have a mean density of 5.760 g/cm³.", "These cells' mean spectrum absorbs at the index's wavelength (α is about 100,000 cm⁻¹), so that figure is the real part."]}, "run_times": ["melt and quench on a learned NEP in LAMMPS, and an anneal on PET-MAD-S 1.6, 6 runs (97 to 103 atoms): 801 to 1,514 s each on 4 vCPUs (AMD EPYC, Intel Xeon).", "r²SCAN+rVV10 relaxation in our DFT code, 6 runs (97 to 103 atoms): 61 to 218 s each on 8 vCPUs (AMD EPYC).", "r²SCAN optical spectrum and HSE06 levels in our DFT code, 6 runs (97 to 103 atoms): 91 to 212 s each on 16 vCPUs (AMD EPYC, Intel Xeon)."]}